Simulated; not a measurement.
{"formula": "Y3Mg3Pt2Au", "space_group": "P-62m", "property": "relaxed structure and formation energy", "method": {"name": "r²SCAN", "program": "dft", "known_error": "On alloys and other crystals with few anions or none in our tests, it missed measured formation enthalpies by 0.05 eV per atom and volumes by 1.5% on average. Its competing phases and elements may have used any of our builds. Put on one zero, their energies agreed within 0.13 meV per atom in nine of ten, but about one magnetic run in fifty ended in another state."}, "notes": ["A learned potential took the relaxation's first steps, and DFT finished it. No distortion of lower symmetry was looked for, except any that an order of spins or orbitals brings, so the crystal may be unstable against one.", "The values with spin–orbit coupling rest on a further run, with no atom moved. All the others leave it out.", "The hull is built from a list of measured and predicted phases of these elements, in the same method. Most of those were relaxed by a learned potential and then loosely by DFT, which in a few left the potential's cell as it was.", "In our tests the cohesive energies of 22 transition metals missed by 0.4 eV per atom on average, and a compound carries its elements' errors in proportion.", "The states at the Fermi level are averaged over about 0.1 eV.", "The formation energy is relative to hcp Y (ferromagnetic in r²SCAN, unlike the real metal; the moments lower that metal by about 40 meV per Y atom), hcp Mg, fcc Pt and fcc Au.", "Our list of phases has no other structure of this formula, so none was compared."], "structure": {"cell": {"a": 7.437, "c": 4.061}, "sites": [["Y", "3f", 0.4159, 0, 0], ["Mg", "3g", 0.7505, 0, 0.5], ["Pt", "2d", "1/3", "2/3", 0.5], ["Au", "1a", 0, 0, 0]], "relaxed_in": "r²SCAN", "before_relaxation": {"source": "a calculated one from the Open Quantum Materials Database", "space_group": "P-62m", "cell": {"a": 7.439, "c": 4.07}, "sites": [["Y", "3f", 0.4161, 0, 0], ["Mg", "3g", 0.7485, 0, 0.5], ["Pt", "2d", "1/3", "2/3", 0.5], ["Au", "1a", 0, 0, 0]]}}, "values": {"formation_energy_eV_per_atom": -0.914, "energy_above_hull_meV_per_atom": 10, "cohesive_energy_eV_per_atom": 4.5, "band_gap_eV": 0.0, "states_at_fermi_level_per_eV_per_atom": 0.8, "unenhanced_sommerfeld_coefficient_mJ_per_K2_per_mol_of_atoms": 1.88, "density_g_per_cm3": 7.91, "volume_Å3_per_atom": 21.62, "magnetic_order": "none", "formation_energy_with_spin_orbit_eV_per_atom": -0.916, "band_gap_with_spin_orbit_eV": 0.0, "states_at_fermi_level_with_spin_orbit_per_eV_per_atom": 0.77, "dimensions_of_bonding": 3, "is_polar": false, "nearest_neighbours_Å": {"Mg–Au": 2.75, "Mg–Pt": 2.84, "Y–Pt": 3.02}, "neighbours": {"Y": "4 Pt at 3.02 Å, 1 Au at 3.09 Å and 6 Mg (2 at 3.21 and 4 at 3.38 Å)", "Mg": "2 Au at 2.75 Å, 2 Pt at 2.84 Å, 6 Y (2 at 3.21 and 4 at 3.38 Å) and 2 Mg at 3.21 Å", "Pt": "3 Mg at 2.84 Å and 6 Y at 3.02 Å", "Au": "6 Mg at 2.75 Å and 3 Y at 3.09 Å"}, "shortest_distances_of_other_pairs_Å": {"Y–Y": 3.87}, "lowest_mixture_of_other_formulas": [{"formula": "YMgPt", "space_group": "Pnma", "share_of_atoms": 0.667, "formation_energy_eV_per_atom": -1.016, "structure_is_from": "our own calculations"}, {"formula": "YMgAu", "space_group": "P-62m", "share_of_atoms": 0.333, "formation_energy_eV_per_atom": -0.738, "structure_is_from": "the Materials Project"}], "energy_above_that_mixture_meV_per_atom": 10}, "notes_on_the_results": {"notes": ["No lower state came from starting with parallel or opposed spins."]}, "run_times": {"relaxation_and_ground_state": ["The learned potential PET-MAD, first guess at the structure, which DFT may not use (9 atoms): 15 s on 4 vCPUs (Intel Xeon).", "r²SCAN single point, 10 runs (9 atoms): from 9 s (225 k-points, light settings) to 33 s (225 k-points, spin-polarised, light settings) on 4 vCPUs (AMD EPYC), summing to 3.0 min.", "r²SCAN single point, 4 runs (18 atoms, spin-polarised, light settings): from 12 s (5×5×5 k-mesh) to 34 s (162 k-points) on 16 vCPUs (AMD EPYC), summing to 99 s.", "r²SCAN relaxation (9 atoms, 225 k-points, 5 steps): 16 s on 4 vCPUs (AMD EPYC).", "r²SCAN relaxation (9 atoms, 588 k-points, 6 steps): 18 s on 16 vCPUs (AMD EPYC).", "r²SCAN single point with band energies (9 atoms, 270 k-points, bands at 120 k-points): 11 s on 16 vCPUs (AMD EPYC).", "r²SCAN single point with density of states (9 atoms, 112 k-points, 896-point k-mesh for the density of states): 22 s on 4 vCPUs (AMD EPYC).", "r²SCAN+SOC single point with density of states (9 atoms, 112 k-points, 896-point k-mesh for the density of states): 20 s on 16 vCPUs (AMD EPYC).", "Together these used 55 vCPU-minutes."]}}